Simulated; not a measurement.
{"formula": "La2Rh3Ga2", "space_group": "Cmcm", "property": "optical response and colour of a metal", "method": {"name": "r²SCAN", "program": "dft", "known_error": "In our tests on 21 metals, its reflectance near 633 nm missed the measured one by 4 percentage points in the median, but by 19 to 28 in copper, TiN and AuAl₂, and in an earlier test by 38 in VN."}, "notes": ["The spectrum is that of independent particles, without local fields or spin–orbit coupling. The free electrons' damping isn't calculated, but taken as 0.1 eV. The transitions between bands are smeared by 0.1 eV, and their lifetimes, which would smooth peaks and dips, are left out.", "A reflectance is a flat surface's at normal incidence, and the colour is that of its mirror reflection in daylight. They and ε are means over polarisations. The film is free-standing and has that mean ε, and the sunlight is AM1.5G. The sphere is far smaller than the wavelength, and a value for a range is a mean over photon energy.", "r²SCAN misplaces the f levels of La, so the transitions from or to them are unreliable.", "The lowest plasmon is taken as the first energy at which ε₁ rises through zero with an ε₂ under 2, or under 5 if that zero is sharp. The strongest peak of energy loss can lie far higher. Over 8 eV ε₁ often grazes zero, so the plasmon can be many eV wide, and another zero could have counted. Its energy hasn't been tested against measurement."], "structure": {"cell": {"a": 4.252, "b": 18.218, "c": 7.294}, "sites": [["La", "4c", 0, 0.0677, 0.25], ["La", "4c", 0, 0.8518, 0.25], ["Rh", "4c", 0, 0.2251, 0.25], ["Rh", "8f", 0, 0.4361, 0.0678], ["Ga", "8f", 0, 0.3057, 0.5573]], "relaxed_in": "r²SCAN", "starting_structure": "a calculated one from the Alexandria database"}, "values": {"unscreened_plasma_energy_of_free_electrons_eV": 2.73, "least_unscreened_plasma_energy_over_polarisations_eV": 1.85, "polarisation_of_plasmon_and_onset": "along c", "lowest_plasmon_eV": 11.71, "interband_onset_eV": null, "reflectance_percent": {"450 nm": 52, "550 nm": 54, "633 nm": 57, "650 nm": 58}, "permittivity_at_633_nm": {"ε1": -1.4, "ε2": 24}, "interband_ε2": {"0.5 eV": 53, "0.75 eV": 42, "1 eV": 37, "1.25 eV": 35, "1.5 eV": 32, "2 eV": 23, "3 eV": 17, "5 eV": 8.1}, "plasmonic_quality_−ε1/ε2_at_633_nm": 0.06, "colour_CIELAB": {"L*": 79, "a*": 2, "b*": 2, "C*": 3}, "sunlight_absorbed_by_an_opaque_piece_percent": 42, "daylight_through_a_10_nm_film_percent": 22, "width_of_hyperbolic_range_eV": 0.0, "absorption_of_a_small_sphere_in_water_um2_per_um3": {"400 to 700 nm": 13, "700 to 1350 nm": 4.2}, "mean_interband_ε2_from_800_to_2500_nm": 39}, "ground_state": {"method": "r²SCAN", "program": "dft", "energy_above_hull_meV_per_atom": 84, "magnetic_order": "none"}, "notes_on_the_results": {"notes": ["The free electrons' plasma energy is 2.73 eV (3.0 along a, 1.8 along b and 3.1 along c). The plasmon is given for light polarised along c, where the crystal conducts best. That polarisation's ε₁ first rises through zero at 0.96 eV, but with an ε₂ of 35 that is too damped to count as a plasmon. The lowest zero that is sharp, or has little loss, is the plasmon at 11.71 eV.", "For light polarised along c, the ε₂ of the transitions between bands is already over 1 at 0.3 eV, the lowest energy that is looked at, so no onset is given. A clear window, in which it stays under 1 just above the plasmon, is looked for only where the plasmon lies under 5 eV.", "At 633 nm, by axis, ε is 5.4 + 20i along a, −5.4 + 31i along b and −4.1 + 20i along c. Depending on the polarisation, it reflects 50% along a, 64% along b and 58% along c, a contrast of 14 points.", "The absorption of a small sphere of it in water has no strong, clear peak between 0.5 and 5 eV, but rises to 66 μm² per μm³ by 5 eV. The sphere's plasmon needs ε₁ near −3.5 and a small ε₂.", "From 1.42 eV to 2.95 eV, ε₁ is negative for one polarisation and positive for another, and that is the widest of several such stretches. But to count as hyperbolic it has to be larger in size than ε₂ in both, and no such range is 0.05 eV wide. Within that stretch it comes nearest at 1.84 eV, where ε is 4.9 + 20i along a, −1.6 + 38i along b and −5.4 + 22i along c."]}, "run_times": {"this_property": ["r²SCAN single point with independent-particle optics (14 atoms, 200 k-points, 100-point k-mesh for the optics, 260 bands, k·p interpolation between the k-points): 5.0 min on 4 vCPUs (Intel Xeon)."]}}